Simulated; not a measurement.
{"formula": "LiMgBrCl2", "space_group": "P2_1/m", "property": "spin–orbit splittings at the band edges", "method": {"name": "r²SCAN with spin–orbit coupling", "program": "dft", "known_error": "In our tests on 11 semiconductors with no atom heavier than tellurium, r²SCAN's split-off energies were typically 5% under the measured ones (in Carrier and Wei, arXiv:cond-mat/0403409), while its gaps are usually too narrow, and its spin splittings have had only one test against measurement (Sakano et al., arXiv:1205.3005)."}, "notes": ["The bands, and so the gap, were made self-consistent with spin–orbit coupling, with no atom moved.", "The crystal has an inversion, which with time reversal keeps every level twofold, so no band's spins are split.", "Coordinates of k are in the reciprocal axes of the conventional cell.", "The remaining notes are on the crystal's structure and ground state.", "The gap of a halide in r²SCAN+rVV10 is typically 25 to 35% too narrow, by our tests."], "caution": "The crystal's structure or ground state is in some doubt; see the notes after the results.", "structure": {"cell": {"a": 6.405, "b": 3.763, "c": 9.332, "beta": 104.3}, "sites": [["Li", "2e", 0.1912, 0.25, 0.4585], ["Mg", "2e", 0.3589, 0.25, 0.8373], ["Br", "2e", 0.5202, 0.25, 0.3316], ["Cl", "2e", 0.0014, 0.25, 0.6655], ["Cl", "2e", 0.7289, 0.25, 0.0104]], "relaxed_in": "r²SCAN+rVV10", "starting_structure": "a calculated one from the Alexandria database"}, "values": {"r²SCAN_gap_without_the_coupling_eV": 5.87, "r²SCAN_gap_with_the_coupling_eV": 5.76, "valence_top_at": "zone-boundary point k = (0, 0, 0.5)", "conduction_bottom_at": "Γ", "valence_spin_splitting_meV": 0, "valence_spin_splitting_coefficient_α_eV_Å": 0, "conduction_spin_splitting_meV": 0, "conduction_spin_splitting_coefficient_α_eV_Å": 0}, "ground_state": {"method": "r²SCAN+rVV10", "program": "dft", "energy_above_hull_meV_per_atom": 20, "magnetic_order": "none"}, "notes_on_the_results": {"notes": ["Without the coupling, neither edge is a threefold level that lies clear of the other bands, so no split-off energy is given.", "The remaining notes are on the crystal's structure and ground state.", "The crystal's relaxation moved far from the starting structure."]}, "run_times": {"this_property": ["r²SCAN single point, 2 runs (10 atoms): 10 s (48 k-points) and 20 s (168 k-points) on 4 vCPUs (Intel Xeon).", "r²SCAN single point with band energies (10 atoms, 48 k-points, bands at 116 k-points): 6 s on 16 vCPUs (Intel Xeon).", "r²SCAN single point with band energies, 2 runs (10 atoms, 48 k-points): 9 s (bands at 10 k-points) and 14 s (bands at 11 k-points) on 4 vCPUs (Intel Xeon).", "r²SCAN+SOC single point with band energies (10 atoms, 48 k-points, with a search for the band edges over many further k-points): 8 s on 16 vCPUs (Intel Xeon).", "Together these used 7.3 vCPU-minutes."]}}